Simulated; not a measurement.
{"formula": "MgGa2Se4", "space_group": "P-42m", "property": "relaxed structure and formation energy", "method": {"name": "r²SCAN+rVV10", "program": "dft"}, "notes": ["A learned potential took the relaxation's first steps, and DFT finished it. No distortion of lower symmetry was looked for, except any that an order of spins or orbitals brings, so the crystal may be unstable against one.", "The hull is built from a list of measured and predicted phases of these elements, in the same method. Most of those were relaxed by a learned potential and then loosely by DFT, which in a few left the potential's cell as it was.", "The formation energy is relative to hcp Mg, α-Ga and trigonal Se.", "The gap in r²SCAN+rVV10 is typically 20 to 30% too narrow, by our tests."], "caution": "Some of these results are doubtful; see the notes after them.", "structure": {"cell": {"a": 5.461, "c": 5.86}, "sites": [["Mg", "1a", 0, 0, 0], ["Ga", "2f", 0.5, 0, 0.5], ["Se", "4n", 0.2702, 0.2702, 0.2508]], "relaxed_in": "r²SCAN+rVV10", "before_relaxation": {"source": "a calculated one from the Alexandria database", "space_group": "P-42m", "cell": {"a": 5.545, "c": 5.955}, "sites": [["Mg", "1a", 0, 0, 0], ["Ga", "2f", 0.5, 0, 0.5], ["Se", "4n", 0.27, 0.27, 0.2508]]}}, "values": {"formation_energy_eV_per_atom": -0.907, "energy_above_hull_meV_per_atom": 17, "cohesive_energy_eV_per_atom": 3.58, "band_gap_eV": 1.76, "gap_is_direct": false, "least_direct_gap_eV": 1.78, "density_g_per_cm3": 4.56, "volume_Å3_per_atom": 24.96, "magnetic_order": "none", "dimensions_of_bonding": 3, "is_polar": false, "nearest_neighbours_Å": {"Ga–Se": 2.43, "Mg–Se": 2.55}, "neighbours": {"Mg": "4 Se at 2.55 Å [MgSe₄ tetrahedron]", "Ga": "4 Se at 2.43 Å [GaSe₄ tetrahedron, angles 105 to 118°]", "Se": "2 Ga at 2.43 Å and 1 Mg at 2.55 Å"}, "shortest_distances_of_other_pairs_Å": {"Ga–Ga": 3.86}, "lowest_mixture_of_other_formulas": [{"formula": "Ga2Se3", "space_group": "Cc", "share_of_atoms": 0.714, "formation_energy_eV_per_atom": -0.694, "structure_is_from": "the Materials Project"}, {"formula": "MgSe", "space_group": "Fm-3m", "share_of_atoms": 0.286, "formation_energy_eV_per_atom": -1.473, "structure_is_from": "the Materials Project"}], "energy_above_that_mixture_meV_per_atom": 10}, "measured": ["Measured on MgGa2Se4 (defect chalcopyrite-like, tetragonal, I-4): band gap 2.96 eV (powder, 300 K, UV-Vis-NIR diffuse reflectance)."], "notes_on_the_results": {"notes": ["Through its 4 Se, Mg shares corners with 8 Ga. Through its 4 Se, Ga shares corners with 4 Mg and 4 Ga (Ga–Se–Ga 105°).", "The crystal lies 17 meV per atom above another structure of this formula, one built by analogy with a form of ZnGa₂Se₄, in space group I-4. That structure has a formation energy of −0.925 eV per atom and 25.0 Å³ per atom, and is listed with 7 atoms in its primitive cell. On its own mesh of k-points, that structure's gap is 2.5 eV in r²SCAN+rVV10.", "No moments survive from a start with parallel spins.", "The band gap is indirect, from a point near k = (0.22, 0.22, 0) to Γ. The least direct gap lies at Γ. Here k is in the reciprocal axes of the conventional cell."], "on_the_method": {"known_error": "On compounds with a large volume per atom in our tests, it missed measured formation enthalpies by 0.06 eV per atom and volumes by 1.7% on average. Its competing phases and elements may have used any of our builds. Put on one zero, their energies agreed within 0.13 meV per atom in nine of ten, but about one magnetic run in fifty ended in another state."}}, "run_times": {"relaxation_and_ground_state": ["The learned potential PET-MAD, first guess at the structure, which DFT may not use (7 atoms): 12 s on 4 vCPUs (AMD EPYC).", "r²SCAN+rVV10 single point, 2 runs (7 atoms): 9 s (54 k-points, spin-polarised) and 11 s (250 k-points) on 4 vCPUs (AMD EPYC).", "r²SCAN+rVV10 relaxation (7 atoms, 54 k-points, 6 steps): 11 s on 4 vCPUs (AMD EPYC).", "r²SCAN+rVV10 single point with band energies, 3 runs (7 atoms, 54 k-points): from 7 s (bands at 14 k-points) to 8 s (bands at 20 k-points) on 4 vCPUs (AMD EPYC), summing to 23 s.", "Together these used 4.4 vCPU-minutes."]}}